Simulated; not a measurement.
{"formula": "C10H14", "space_group": "P2_1/c", "property": "orbital make-up of the electronic states", "method": {"name": "r²SCAN+rVV10, with Löwdin's projections of the states", "program": "our DFT code", "known_error": "In our tests on 61 crystals, our DFT code and VASP agreed within 0.05 eV on a centre and 1 point on a share nine times in ten, but another choice of orbitals often changes a share by 10 to 60% of itself, and typically moves a centre by 0.1 eV, or by 0.3 for an early metal's d and 0.7 for a metal's p."}, "notes": ["Our DFT code projects the states on free atoms' orbitals, made orthogonal by Löwdin's method, and our own script averages over energy, so counts and shares are approximate.", "A shell's centre is the mean energy of the middle 80% of its filled states, over all its element's atoms, and its marks are the means around their 10% and 90% points. Its count includes its share of the bonds, so a formally empty shell has one too.", "Energies are from the valence-band top, and states are counted down to −12 eV, or −17 for C 2p. A shell may have gaps between its marks, so its centre is a mean and needn't be a level. Weight in a distant band can pull a mark far out, and the centre too.", "The shares of the highest filled and the lowest empty state are means over any states that are degenerate with them. Those within 0.3 eV can differ, since a flatter band nearby can outweigh that state.", "The rest of the states lies in shells that aren't named, such as most elements' outer s, or in no orbital, as between the atoms.", "The remaining notes are on the crystal's structure and ground state.", "In a crystal of molecules, the gap in r²SCAN+rVV10 was typically 35 to 45% narrower than by G₀W₀ in our tests."], "values": {"filled_shells": {"C 2p": {"electrons_per_atom": 3.2, "centre_eV": -4.97, "lower_mark_eV": -10.7, "upper_mark_eV": -0.8}, "H 1s": {"electrons_per_atom": 0.7, "centre_eV": -4.98, "lower_mark_eV": -8.5, "upper_mark_eV": -2.7}}, "shares_within_0.3_eV_of_the_valence_band_top_percent": {"C 2p": 94, "H 1s": 4, "the rest": 2}, "shares_within_0.3_eV_of_the_conduction_band_bottom_percent": {"C 2p": 89, "H 1s": 3, "the rest": 8}, "shares_of_the_highest_filled_state_percent": {"C 2p": 89, "H 1s": 10, "the rest": 1}, "shares_of_the_lowest_empty_state_percent": {"C 2p": 84, "H 1s": 5, "the rest": 11}}, "structure": {"cell": {"a": 4.643, "b": 15.292, "c": 7.107, "beta": 125.48}, "sites": [["C", "4e", 0.0283, 0.1316, 0.1821], ["C", "4e", 0.0411, 0.5855, 0.1938], ["C", "4e", 0.1056, 0.5379, 0.068], ["C", "4e", 0.118, 0.6087, 0.5641], ["C", "4e", 0.2699, 0.2098, 0.2784], ["H", "4e", 0.0985, 0.0904, 0.9232], ["H", "4e", 0.1306, 0.2317, 0.676], ["H", "4e", 0.2479, 0.6657, 0.6756], ["H", "4e", 0.3294, 0.5542, 0.0627], ["H", "4e", 0.3065, 0.555, 0.6293], ["H", "4e", 0.373, 0.2228, 0.4576], ["H", "4e", 0.4927, 0.1988, 0.2673]], "relaxed_in": "r²SCAN+rVV10", "starting_structure": "a measured one from the Crystallography Open Database"}, "ground_state": {"method": "r²SCAN+rVV10", "program": "our DFT code", "energy_above_hull_meV_per_atom": 209, "magnetic_order": "none"}, "notes_on_the_results": {"notes": ["The remaining notes are on the crystal's structure and ground state.", "Its volume ends 9% smaller and its cell's b ends 6% shorter than in the measured structure from which it began. The calculation leaves out thermal and zero-point expansion."]}, "run_times": {"this_property": ["Our DFT code, r²SCAN+rVV10 single point with density of states (48 atoms, 90 k-points, 480-point k-mesh for the density of states): 78 s on 16 vCPUs (Intel Xeon)."]}}